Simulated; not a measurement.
{"material": "A monolayer of TiOBr₂, of NbOI₂'s type", "series": ["Monolayers of NbOI₂'s type, with X and Br: the element X changes", "Monolayers of NbOI₂'s type, with Ti and X: the element X changes"], "method": "Plane-wave PAW DFT in VASP, with static nuclei and a dipole correction, for a free-standing layer. It's relaxed in r²SCAN+rVV10 at 700 eV and 8×6 k-points, and everything is relaxed again in each of r²SCAN, PBEsol and LDA. The polar form's lattice is relaxed. HSE06 gives single points on the r²SCAN+rVV10 structures, at 450 eV and 8×4 k-points. Levels are generalised Kohn–Sham ones, on the mesh and the lines of symmetry, or for HSE06 on its mesh and at the main method's edges and valleys. Spin–orbit coupling is left out unless it's named, and starts with spin were tried in r²SCAN+rVV10. The layer's type of structure is assumed, and it may never have been made in that form. The polar form is tested by shaking it and relaxing it again without symmetry, in one cell. A reversal is the same in every cell, on the polar form's lattice. Its path is a climbing-image elastic band without symmetry, by way of the lowest of several forms that lie midway between the polarities. Any other of those that lies under that band's top gets a band too, and the lowest top, to within 1%, is the barrier. It's tested for a lower way beside it, by its curvatures or, if it's a midway form, by a shake. HSE06's barrier is only the highest of its energies at the summits and wells of r²SCAN+rVV10's path, and not its own saddle's. Real layers switch by nuclei and moving walls, so the barrier gives no coercive field or Curie temperature. The FFT grids are set by hand, so that compared runs share them, and VASP warns wherever one is under its accurate size.", "definitions": "The layer has metal–oxygen chains along x, which halogens bridge along y, in a rectangular cell of 8 atoms. Its polar shift is the metals' along x, from midway between their oxygens. The pairing is the difference between the long and short metal–metal distances along y. The polarisation is the dipole per area, from Berry phases on the straight way from no shift, and the effective charge is a metal's share of that dipole over the shift. The barrier is the top of the path over the polar form, with that form's lattice held.", "known_errors": ["Against measurements, r²SCAN+rVV10's mean absolute error, as a share of their mean, is 0.4% for lattice constants (16 values; 8% in changes between like cases, with 15 of 16 the right way; mark met); 21% for polar displacements in the types of NbOI₂ and CuInP₂S₆ (8 values, mostly too low; 33% in changes between like cases, with 5 of 5 the right way; mark missed); 5% for the metals' pairing in NbOI₂'s type (3 values, mostly too high; 16% in changes between like cases, with 3 of 3 the right way; mark met); and it's right on whether one cell is polar, antipolar or centred for 17 of 17 compounds (mark met). The marks are our own, and were set beforehand. Nearly all those measurements are of bulk crystals, and some at room temperature. They don't include the lattices of SnS, SnSe, GeS or GeSe, on which the methods differ far more.", "Polarisations and barriers weren't checked against measurements. In an early sample of these monolayers, r²SCAN+rVV10's barriers differ from the RPA's by 4.6% (4 cases, mostly above, and 8% at worst). A barrier depends steeply on the lattice. Repeats with other shakes and four times the search found no lower form, and moved the relaxed barriers by up to 0.2 meV a cell in SnS, GeSe and In₂Se₃, and 2.5 meV (0.9%) in CuInP₂S₆.", "In an early sample, Quantum ESPRESSO differs from VASP by 0.1% (2 cases, mostly below, and 0.8% at worst) in the polarisation, and 3.0% (2 cases, and 47% at worst) in the barrier. Each such percentage is the sum of the differences' sizes over the sum of the values'. A later case can differ by more than the sample's worst.", "Band edges and gaps weren't checked against measurements. These methods' gaps, HSE06's included, are usually under a free layer's quasiparticle gap."], "verdict": {"r²SCAN+rVV10": "The polar form is a local minimum.", "r²SCAN": "The polar form is a local minimum.", "PBEsol": "The polar form is a local minimum.", "LDA": "The polar form is a local minimum.", "methods_agree_on_whether_it_has_a_stable_polar_form": "yes"}, "form_relaxed_from_a_polar_start": {"r²SCAN+rVV10": {"lattice_A": [3.754, 7.272], "thickness_A": 3.64, "polar_shift_A": 0.184, "pairing_A": 0.001}, "r²SCAN": {"lattice_A": [3.772, 7.315], "thickness_A": 3.63, "polar_shift_A": 0.198, "pairing_A": 0.0}, "PBEsol": {"lattice_A": [3.748, 7.225], "thickness_A": 3.62, "polar_shift_A": 0.173, "pairing_A": 0.0}, "LDA": {"lattice_A": [3.693, 7.131], "thickness_A": 3.6, "polar_shift_A": 0.133, "pairing_A": 0.0}, "r²SCAN+rVV10_bonds_A": ["Ti: 1 O at 1.69, 1 O at 2.06, 4 Br at 2.58"], "polarisation_pC_per_m": {"r²SCAN+rVV10": 196.0, "r²SCAN": 205.0, "PBEsol": 193.0, "LDA": 162.0, "HSE06": 193.0}, "effective_charge_e": {"r²SCAN+rVV10": 9.1, "r²SCAN": 8.9, "PBEsol": 9.4, "LDA": 10.0, "HSE06": 8.9}, "gap_eV": {"r²SCAN+rVV10": 1.635, "r²SCAN": 1.683, "PBEsol": 1.28, "PBEsol with spin–orbit coupling": 1.263, "LDA": 1.113, "HSE06": 2.603}, "valence_and_conduction_edges_against_the_vacuum_above_eV": {"r²SCAN+rVV10": [-7.041, -5.405], "r²SCAN": [-7.072, -5.39], "PBEsol": [-6.673, -5.393], "PBEsol with spin–orbit coupling": [-6.647, -5.384], "LDA": [-6.761, -5.648], "HSE06": [-7.543, -4.94]}, "their_places": {"r²SCAN+rVV10": ["Γ", "Γ"], "PBEsol with spin–orbit coupling": ["0.09 of the way from Γ to Y", "Γ"], "HSE06": ["Γ", "Γ"]}}, "other_forms'_energies_on_that_lattice_meV_per_cell": {"with no polar shift": {"r²SCAN+rVV10": 184.17, "r²SCAN": 230.62, "PBEsol": 146.76, "LDA": 63.9, "HSE06": 304.51}, "with the cell's two metals shifted opposite ways": {"r²SCAN+rVV10": 1.91, "r²SCAN": 2.13, "PBEsol": 5.22, "LDA": 4.68}, "antipolar, with alternate rows of cells reversed": {"r²SCAN+rVV10": 0.3, "r²SCAN": 0.4, "PBEsol": 1.9, "LDA": 1.7}}, "other_forms'_energies_on_their_own_lattices_meV_per_cell": {"with no polar shift": {"r²SCAN+rVV10": 94.45, "r²SCAN": 113.66, "PBEsol": 72.6, "LDA": 34.45}, "with the cell's two metals shifted opposite ways": {"r²SCAN+rVV10": 2.02, "r²SCAN": 2.24, "PBEsol": 5.33, "LDA": 4.82}}, "reversal_with_the_lattice_held": {"barrier_meV_per_cell": {"r²SCAN+rVV10": 92.34, "r²SCAN": 115.54, "PBEsol": 74.49, "LDA": 33.26, "HSE06": 151.19}, "methods_agree_that_the_top_is_above_the_polar_form": "yes", "route": {"r²SCAN+rVV10": "By the form with the cell's two metals shifted opposite ways, with a top on each side of that.", "r²SCAN": "By the form with the cell's two metals shifted opposite ways, with a top on each side of that.", "PBEsol": "By the form with the cell's two metals shifted opposite ways, with a top on each side of that.", "LDA": "By the form with the cell's two metals shifted opposite ways, with a top on each side of that."}, "r²SCAN+rVV10_path": {"note": "The second half is the first one's image.", "distance_over_all_atoms_A": [0.0, 0.06, 0.14, 0.22, 0.33, 0.44], "energy_meV_per_cell": [0.0, 4.8, 44.1, 92.3, 26.0, 1.9], "polar_shift_A": [0.18, 0.18, 0.15, 0.09, 0.02, 0.0], "bonds_at_the_top_A": ["Ti: 1 O at 1.69, 1 O at 2.06, 4 Br at 2.58", "Ti: 2 O at 1.88, 1 Br at 2.57, 3 Br at 2.58"], "largest_force_left_at_the_top_eV_per_A": 0.015}}, "other_forms_in_larger_cells": {"search": "The learned potential PET-MAD relaxed 96 shaken starts in cells of 1×1, 2×1 and 1×2, on the polar form's lattice. r²SCAN+rVV10 then roughly relaxed its lowest other forms, which can lead back to one that is listed above.", "r²SCAN+rVV10": [{"cell": "1×2", "energy_over_the_polar_form_meV_per_cell": 1.0, "space_group_within_0.1_A": "Pmm2", "size_of_its_step_V": 0.0, "thickness_A": 3.64}, {"cell": "1×2", "energy_over_the_polar_form_meV_per_cell": 0.0, "space_group_within_0.1_A": "Pmma", "size_of_its_step_V": 0.0, "thickness_A": 3.64}]}, "r²SCAN+rVV10_structure_relaxed_from_a_polar_start": {"cell_A": [[3.7541, 0.0, 0.0], [0.0, 7.272, 0.0], [0.0, 0.0, 18.0]], "fractional_positions": {"Ti": "0.0536 0.7500 0.5000; 0.0536 0.2500 0.5000", "O": "0.5045 0.7500 0.5000; 0.5045 0.2500 0.5000", "Br": "0.9973 0.0000 0.6010; 0.9973 0.0000 0.3990; 0.9973 0.5000 0.6010; 0.9973 0.5000 0.3990"}}, "run_times": ["r²SCAN+rVV10 relaxation in VASP, 6 runs (8 to 16 atoms): 519 to 1,601 s each on 16 vCPUs (AMD EPYC, Intel Xeon).", "r²SCAN+rVV10 single point and bands in VASP (8 atoms): 426 s on 32 vCPUs (Intel Xeon).", "r²SCAN+rVV10 relaxation in VASP, 7 runs (8 to 16 atoms): 528 to 2,288 s each on 32 vCPUs (AMD EPYC, Intel Xeon).", "r²SCAN+rVV10 elastic band in VASP, 4 runs (8 atoms): 1,883 to 4,049 s each on 32 vCPUs (AMD EPYC, Intel Xeon).", "r²SCAN+rVV10 single points in VASP, 2 runs (16 atoms): 225 to 307 s each on 32 vCPUs (AMD EPYC).", "r²SCAN+rVV10 Berry phases in VASP (8 atoms): 1,425 s on 32 vCPUs (Intel Xeon).", "r²SCAN relaxation in VASP, 6 runs (8 to 16 atoms): 485 to 2,096 s each on 16 vCPUs (AMD EPYC, Intel Xeon).", "r²SCAN single point and bands in VASP (8 atoms): 302 s on 32 vCPUs (Intel Xeon).", "r²SCAN relaxation in VASP, 4 runs (8 atoms): 650 to 1,687 s each on 32 vCPUs (AMD EPYC, Intel Xeon).", "r²SCAN elastic band in VASP, 3 runs (8 atoms): 1,857 to 3,289 s each on 32 vCPUs (AMD EPYC, Intel Xeon).", "r²SCAN single points in VASP, 2 runs (16 atoms): 245 to 293 s each on 32 vCPUs (AMD EPYC).", "r²SCAN Berry phases in VASP (8 atoms): 1,033 s on 32 vCPUs (Intel Xeon).", "PBEsol relaxation in VASP, 3 runs (8 atoms): 305 to 1,746 s each on 8 vCPUs (AMD EPYC, Intel Xeon).", "PBEsol single point and bands in VASP (8 atoms): 463 s on 16 vCPUs (AMD EPYC).", "PBEsol single point and bands with spin–orbit coupling in VASP (8 atoms): 1,413 s on 32 vCPUs (AMD EPYC).", "PBEsol relaxation in VASP, 6 runs (8 to 16 atoms): 260 to 1,259 s each on 16 vCPUs (AMD EPYC).", "PBEsol elastic band in VASP, 2 runs (8 atoms): 1,594 to 1,868 s each on 32 vCPUs (AMD EPYC, Intel Xeon).", "PBEsol Berry phases in VASP (8 atoms): 863 s on 16 vCPUs (AMD EPYC).", "LDA relaxation in VASP, 3 runs (8 atoms): 301 to 1,688 s each on 8 vCPUs (Intel Xeon).", "LDA single point and bands in VASP (8 atoms): 406 s on 16 vCPUs (AMD EPYC).", "LDA relaxation in VASP, 6 runs (8 to 16 atoms): 293 to 1,513 s each on 16 vCPUs (AMD EPYC, Intel Xeon).", "LDA elastic band in VASP (8 atoms): 2,740 s on 32 vCPUs (AMD EPYC).", "LDA Berry phases in VASP (8 atoms): 695 s on 16 vCPUs (AMD EPYC).", "HSE06 single point in VASP, 4 runs (8 atoms): 1,177 to 2,266 s each on 32 vCPUs (AMD EPYC, Intel Xeon).", "r²SCAN+rVV10 single points with spin in VASP (8 atoms): 3,312 s on 32 vCPUs (Intel Xeon).", "r²SCAN+rVV10 single points with spin in VASP (8 atoms): 1,223 s on 16 vCPUs (Intel Xeon).", "HSE06 Berry phases in VASP (8 atoms): 2,565 s on 16 vCPUs (AMD EPYC).", "a search for other forms with the learned potential PET-MAD (16 atoms): 113 s on 16 vCPUs (AMD EPYC).", "r²SCAN+rVV10 single points in VASP (16 atoms): 354 s on 16 vCPUs (AMD EPYC)."]}